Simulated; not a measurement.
{"formula": "Y(SH)2Cl", "space_group": "P2_1/m", "property": "effective masses", "method": {"name": "r²SCAN+rVV10 without spin–orbit coupling or phonons, as the bare bands' conductivity masses, averaged over each edge's carriers at 300 K", "program": "The DFT code and BoltzTraP2 26.3.1", "known_error": "In our tests against HSE06 with spin–orbit coupling, r²SCAN's mean masses were 8% off for the electrons of 12 semiconductors and 13% off for the holes of nine, which were mostly too light."}, "notes": ["The layers lie in the bc plane.", "A carrier's mass is the harmonic mean over directions.", "The distance to the next band is the least at one k-point, among the states within 0.1 eV of the edge.", "The remaining notes are on the crystal's structure and ground state.", "The gap in r²SCAN+rVV10 is typically 20 to 30% too narrow, by our tests."], "values": {"electron_mass_mₑ": 0.81, "electron_masses_by_direction_mₑ": {"along b": 0.46, "at 19° from c": 1.1, "at 19° from the normal to the bc plane": 1.6}, "electron_mass_within_layers_mₑ": 0.65, "electron_density_of_states_mass_mₑ": 0.89, "effective_density_of_conduction_states_at_300_K_per_cm3": 2.1e+19, "conduction_bottom_at": "Γ", "distance_to_the_next_conduction_band_eV": 0.71, "hole_mass_mₑ": 1.1, "hole_masses_by_direction_mₑ": {"along b": 0.47, "at 4° from c": 2.4, "at 4° from the normal to the bc plane": 12}, "hole_mass_within_layers_mₑ": 0.79, "hole_density_of_states_mass_mₑ": 1.9, "effective_density_of_valence_states_at_300_K_per_cm3": 6.7e+19, "valence_top_at": "Γ", "distance_to_the_next_valence_band_eV": 0.35}, "structure": {"cell": {"a": 7.347, "b": 3.87, "c": 7.928, "beta": 102.98}, "sites": [["Y", "2e", 0.1304, 0.25, 0.2734], ["H", "2e", 0.2758, 0.25, 0.8475], ["H", "2e", 0.6486, 0.25, 0.3737], ["S", "2e", 0.1151, 0.25, 0.902], ["S", "2e", 0.8294, 0.25, 0.4577], ["Cl", "2e", 0.6138, 0.25, 0.7694]], "relaxed_in": "r²SCAN+rVV10", "starting_structure": "a calculated one, made by putting other elements into a structure from the Materials Project or the Crystallography Open Database and relaxing it with the learned potential PET-OMat"}, "ground_state": {"method": "r²SCAN+rVV10", "program": "dft", "energy_above_hull_meV_per_atom": 10, "magnetic_order": "none"}, "run_times": {"this_property": ["r²SCAN+rVV10 single point with band energies, 5 runs (12 atoms, 36 k-points): from 8 s (bands at 77 k-points) to 14 s (bands at 320 k-points) on 16 vCPUs (Intel Xeon), summing to 53 s.", "BoltzTraP2, band interpolation and Boltzmann transport (12 atoms, 3 bands, 498 irreducible k-points): 3 s on 4 vCPUs (AMD EPYC).", "Together these used 14 vCPU-minutes."]}}